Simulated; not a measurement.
{"material": "Sr(111) on HfO₂(111) (baddeleyite structure)", "family": "metal films on ceramics with which they would react", "design": {"metal": "Sr(111)", "substrate": "HfO2(111)"}, "interface": "Sr(111) on HfO₂(111) (baddeleyite structure)", "metal_structure": "fcc", "model": "A clean film on a clean face, at 0 K. It is strained to a common cell with at least six of its atoms to a layer, and never to a smaller one or a multiple of that, even where the two lattices match, so it usually meets the face at many different sites. The work of adhesion is the work to part them, or twice the metal's surface energy if that is less. The contact angle follows from it by the Young–Dupré equation.", "method": "r²SCAN+rVV10 with PAW at 450 eV, in the DFT code. The learned potential PET-MAD searched for the face's reconstruction and the film's placing, and DFT relaxed the lowest that it found, with the ceramic's lower half held and the film's outer layers rigid. There is no dipole correction. Each material's crystal and surface energy, and an insulator's band edges, were calculated once beforehand, and aren't among this design's timed runs.", "check_against_measurements": {"summary": "This method failed its check. On 45 pairs that would react, changes in the work of adhesion were 1.3 J/m² from those of liquid drops, mostly read at second hand, where 0.45 was allowed and predicting none gives 0.94. Under half of the large changes had the right sign. The drops' works were divided by 0.78, for temperature. A real drop lies on the products of its reaction, while this film lies on the unreacted crystal. The angle was not scored, and the height and any barrier are unchecked.", "properties": {}}, "known_limit": "The work to part is the strained film's, while the metal's surface energy is the unstrained one. The contact angle, the cap on the work of adhesion and any interface energy therefore mix the two, and may be biased where the strain changes the film's area by over 5%, as it does in this cell. The size of that bias wasn't calculated.", "warnings": ["To fit the cell, the film is strained by over 7% in one direction, far more than a thick film would hold. The work to part is that strained film's, while the metal's surface energy, which sets the contact angle and caps the work of adhesion, is the unstrained one.", "A barrier below about 1 eV may be no barrier at all, since r²SCAN's Fermi level stops near its own conduction edge, which lies up to 0.8 eV below HSE06's."], "caution": "Some of these results are doubtful; see the notes after them.", "work_of_adhesion_J_per_m2": 0.86, "work_to_part_J_per_m2": 1.02, "work_to_part_before_sides_relax_J_per_m2": 1.48, "work_to_part_by_PET_MAD_J_per_m2": 0.82, "given_back_as_sides_relax_J_per_m2": {"film": 0.23, "ceramic": 0.24}, "contact_angle_degrees": 0, "metal_surface_energy_J_per_m2": 0.43, "ceramic_surface_energy_mean_of_both_faces_J_per_m2": 1.7, "first_layer_above_highest_ceramic_atom_angstrom": 1.78, "first_layer_to_nearest_ceramic_atom": {"Sr–O": {"least_angstrom": 2.35, "mean_angstrom": 2.48, "film_atoms": 10, "film_atoms_near_the_least": 10, "near_means_within_angstrom": 0.35}, "Sr–Hf": {"least_angstrom": 3.38, "mean_angstrom": 3.58, "film_atoms": 10, "film_atoms_near_the_least": 8, "near_means_within_angstrom": 0.35}}, "in_the_top_angstrom_of_a_cell_of_the_bare_face": "4 O and 1 Hf", "area_angstrom2": 146.1, "film_principal_strains": [0.0107, -0.0926], "angle_as_laid_between_film_shortest_in_plane_bond_and_face_shortest_repeat_degrees": 27.7, "k_mesh": [4, 2, 1], "electron_barrier_with_HSE06_edges_eV": 0.94, "ceramic_HSE06_gap_on_its_mesh_eV": 5.71, "barrier_range_over_the_middle_atoms_eV": 0.97, "barrier_definition": "The bulk's HSE06 conduction edge, lined up on the electrostatic potential at the slab's middle atoms, less the slab's r²SCAN+rVV10 Fermi level. The range is the span of those atoms' line-ups. That span is between single sites of a thin, relaxed slab, and isn't the mean's error. In 173 test designs the innermost atoms alone moved the mean by at most about 0.25 eV.", "bulk_HSE06_and_r2SCAN_edges_seconds_on_16_CPUs": 60, "crystals": ["HfO₂ is indexed in P21/c, with a = 5.092 Å, b = 5.184 Å, c = 5.259 Å, β = 99.3°, as DFT relaxed it."], "structure_relaxed_by_PET_MAD": {"cell_angstrom": [[7.267, 0.0, 0.0], [-2.037, 20.106, 0.0], [0.0, 0.0, 31.484]], "elements": ["O", "O", "O", "O", "O", "O", "O", "O", "O", "O", "O", "O", "Hf", "Hf", "Hf", "Hf", "Hf", "Hf", "Hf", "Hf", "Hf", "Hf", "Hf", "Hf", "O", "O", "O", "O", "O", "O", "O", "O", "O", "O", "O", "O", "O", "O", "O", "O", "O", "O", "O", "O", "O", "O", "O", "O", "Hf", "Hf", "Hf", "Hf", "Hf", "Hf", "Hf", "Hf", "Hf", "Hf", "Hf", "Hf", "O", "O", "O", "O", "O", "O", "O", "O", "O", "O", "O", "O", "O", "O", "O", "O", "O", "O", "O", "O", "O", "O", "O", "O", "Hf", "Hf", "Hf", "Hf", "Hf", "Hf", "Hf", "Hf", "Hf", "Hf", "Hf", "Hf", "O", "O", "O", "O", "O", "O", "O", "O", "O", "O", "O", "O", "Sr", "Sr", "Sr", "Sr", "Sr", "Sr", "Sr", "Sr", "Sr", "Sr", "Sr", "Sr", "Sr", "Sr", "Sr", "Sr", "Sr", "Sr", "Sr", "Sr", "Sr", "Sr", "Sr", "Sr", "Sr", "Sr", "Sr", "Sr", "Sr", "Sr", "Sr", "Sr", "Sr", "Sr", "Sr", "Sr", "Sr", "Sr", "Sr", "Sr"], "positions_angstrom": [[3.306, 3.54, 5.5], [0.205, 10.242, 5.5], [4.37, 16.944, 5.5], [6.206, 2.864, 5.762], [3.104, 9.566, 5.762], [0.003, 16.268, 5.762], [1.013, 5.406, 5.832], [5.178, 12.108, 5.832], [2.077, 18.809, 5.832], [4.812, 6.222, 6.024], [1.711, 12.924, 6.024], [-1.39, 19.626, 6.024], [2.962, 5.24, 6.432], [-0.14, 11.941, 6.432], [4.026, 18.643, 6.432], [6.527, 4.831, 6.506], [3.426, 11.533, 6.506], [0.325, 18.235, 6.506], [4.325, 2.302, 6.684], [1.224, 9.004, 6.684], [5.389, 15.706, 6.684], [0.366, 1.568, 6.77], [4.532, 8.27, 6.77], [1.431, 14.972, 6.77], [5.73, 0.674, 7.08], [2.629, 7.376, 7.08], [-0.473, 14.078, 7.08], [2.417, 1.566, 7.152], [-0.684, 8.268, 7.152], [3.481, 14.97, 7.152], [4.611, 4.088, 7.614], [1.51, 10.79, 7.614], [-1.591, 17.492, 7.614], [0.294, 3.426, 7.744], [4.459, 10.128, 7.744], [1.358, 16.83, 7.744], [-0.493, 5.786, 8.302], [3.672, 12.488, 8.302], [0.571, 19.19, 8.302], [2.439, 5.121, 8.471], [-0.662, 11.823, 8.471], [3.503, 18.525, 8.471], [0.431, 0.906, 8.705], [4.596, 7.608, 8.705], [1.495, 14.31, 8.705], [4.34, 1.838, 8.887], [1.239, 8.54, 8.887], [5.405, 15.242, 8.887], [2.438, 0.87, 9.251], [-0.664, 7.572, 9.251], [3.502, 14.274, 9.251], [5.83, 0.379, 9.336], [2.729, 7.081, 9.336], [-0.372, 13.783, 9.336], [0.58, 4.411, 9.484], [4.746, 11.113, 9.484], [1.645, 17.815, 9.484], [4.008, 3.925, 9.6], [0.885, 10.62, 9.596], [5.072, 17.322, 9.603], [2.125, 2.939, 9.961], [6.301, 9.646, 9.976], [3.185, 16.355, 9.977], [5.986, 3.978, 10.217], [2.873, 10.646, 10.19], [-0.219, 17.376, 10.231], [0.872, 6.365, 10.359], [5.054, 13.071, 10.366], [1.958, 19.775, 10.367], [3.739, 5.678, 10.594], [0.662, 12.391, 10.588], [4.825, 19.102, 10.579], [6.218, 1.411, 11.103], [3.078, 8.096, 11.094], [-0.046, 14.803, 11.141], [1.828, 0.677, 11.267], [5.981, 7.397, 11.298], [2.868, 14.098, 11.269], [4.025, 3.157, 11.742], [0.93, 9.851, 11.771], [5.065, 16.632, 11.766], [0.733, 4.126, 11.841], [4.878, 10.823, 11.779], [1.767, 17.559, 11.866], [6.08, 3.174, 12.155], [2.975, 9.878, 12.103], [-0.164, 16.578, 12.181], [2.137, 2.54, 12.08], [6.303, 9.278, 12.18], [3.169, 15.954, 12.116], [5.155, 20.097, 12.303], [4.037, 6.689, 12.34], [0.989, 13.378, 12.346], [0.229, 6.228, 12.337], [4.484, 12.934, 12.398], [1.363, 19.651, 12.354], [5.71, 5.248, 12.914], [2.671, 11.971, 12.913], [-0.46, 18.758, 12.955], [2.172, 6.315, 13.043], [-0.833, 12.887, 13.073], [3.31, 19.723, 13.071], [0.315, 1.911, 13.187], [4.398, 8.616, 13.152], [1.354, 15.325, 13.163], [3.012, 1.208, 13.536], [-0.146, 7.822, 13.579], [4.109, 14.658, 13.431], [9.976, 11.627, 15.447], [5.375, 8.48, 15.377], [8.651, 15.432, 15.576], [6.5, 11.884, 15.235], [6.671, 18.736, 15.466], [4.978, 15.305, 15.5], [6.701, 22.626, 15.386], [2.976, 20.992, 15.117], [6.94, 27.318, 15.247], [3.223, 24.894, 15.375], [3.969, 10.694, 19.067], [7.731, 8.874, 18.879], [3.413, 14.61, 19.124], [7.289, 12.832, 18.957], [2.981, 18.526, 18.402], [6.795, 16.717, 19.106], [2.444, 22.676, 18.951], [6.255, 20.734, 19.042], [2.164, 26.798, 18.986], [5.921, 24.843, 18.884], [5.98, 10.199, 22.482], [2.551, 8.188, 22.482], [5.573, 14.22, 22.482], [2.144, 12.21, 22.482], [5.166, 18.241, 22.482], [1.736, 16.231, 22.482], [4.758, 22.262, 22.482], [1.329, 20.252, 22.482], [4.351, 26.284, 22.482], [0.921, 24.273, 22.482], [8.403, 10.199, 25.984], [4.973, 8.188, 25.984], [7.995, 14.22, 25.984], [4.566, 12.21, 25.984], [7.588, 18.241, 25.984], [4.158, 16.231, 25.984], [7.18, 22.262, 25.984], [3.751, 20.252, 25.984], [6.773, 26.284, 25.984], [3.344, 24.273, 25.984]]}, "structure_relaxed_by_DFT": {"cell_angstrom": [[7.267, 0.0, 0.0], [-2.037, 20.106, 0.0], [0.0, 0.0, 31.484]], "elements": ["O", "O", "O", "O", "O", "O", "O", "O", "O", "O", "O", "O", "Hf", "Hf", "Hf", "Hf", "Hf", "Hf", "Hf", "Hf", "Hf", "Hf", "Hf", "Hf", "O", "O", "O", "O", "O", "O", "O", "O", "O", "O", "O", "O", "O", "O", "O", "O", "O", "O", "O", "O", "O", "O", "O", "O", "Hf", "Hf", "Hf", "Hf", "Hf", "Hf", "Hf", "Hf", "Hf", "Hf", "Hf", "Hf", "O", "O", "O", "O", "O", "O", "O", "O", "O", "O", "O", "O", "O", "O", "O", "O", "O", "O", "O", "O", "O", "O", "O", "O", "Hf", "Hf", "Hf", "Hf", "Hf", "Hf", "Hf", "Hf", "Hf", "Hf", "Hf", "Hf", "O", "O", "O", "O", "O", "O", "O", "O", "O", "O", "O", "O", "Sr", "Sr", "Sr", "Sr", "Sr", "Sr", "Sr", "Sr", "Sr", "Sr", "Sr", "Sr", "Sr", "Sr", "Sr", "Sr", "Sr", "Sr", "Sr", "Sr", "Sr", "Sr", "Sr", "Sr", "Sr", "Sr", "Sr", "Sr", "Sr", "Sr", "Sr", "Sr", "Sr", "Sr", "Sr", "Sr", "Sr", "Sr", "Sr", "Sr"], "positions_angstrom": [[3.306, 3.54, 5.5], [0.205, 10.242, 5.5], [4.37, 16.944, 5.5], [6.206, 2.864, 5.762], [3.104, 9.566, 5.762], [0.003, 16.268, 5.762], [1.013, 5.406, 5.832], [5.178, 12.108, 5.832], [2.077, 18.809, 5.832], [4.812, 6.222, 6.024], [1.711, 12.924, 6.024], [-1.39, 19.626, 6.024], [2.962, 5.24, 6.432], [-0.14, 11.941, 6.432], [4.026, 18.643, 6.432], [6.527, 4.831, 6.506], [3.426, 11.533, 6.506], [0.325, 18.235, 6.506], [4.325, 2.302, 6.684], [1.224, 9.004, 6.684], [5.389, 15.706, 6.684], [0.366, 1.568, 6.77], [4.532, 8.27, 6.77], [1.431, 14.972, 6.77], [5.73, 0.674, 7.08], [2.629, 7.376, 7.08], [-0.473, 14.078, 7.08], [2.417, 1.566, 7.152], [-0.684, 8.268, 7.152], [3.481, 14.97, 7.152], [4.611, 4.088, 7.614], [1.51, 10.79, 7.614], [-1.591, 17.492, 7.614], [0.294, 3.426, 7.744], [4.459, 10.128, 7.744], [1.358, 16.83, 7.744], [-0.493, 5.786, 8.302], [3.672, 12.488, 8.302], [0.571, 19.19, 8.302], [2.439, 5.121, 8.471], [-0.662, 11.823, 8.471], [3.503, 18.525, 8.471], [0.431, 0.906, 8.705], [4.596, 7.608, 8.705], [1.495, 14.31, 8.705], [4.34, 1.838, 8.887], [1.239, 8.54, 8.887], [5.405, 15.242, 8.887], [2.438, 0.87, 9.251], [-0.664, 7.572, 9.251], [3.502, 14.274, 9.251], [5.83, 0.379, 9.336], [2.729, 7.081, 9.336], [-0.372, 13.783, 9.336], [0.58, 4.411, 9.484], [4.746, 11.113, 9.484], [1.645, 17.815, 9.484], [4.007, 3.915, 9.626], [0.886, 10.61, 9.622], [5.075, 17.317, 9.631], [2.104, 2.94, 9.952], [6.28, 9.636, 9.932], [3.172, 16.351, 9.948], [5.976, 4.0, 10.179], [2.863, 10.666, 10.161], [-0.224, 17.393, 10.181], [0.869, 6.369, 10.337], [5.06, 13.066, 10.347], [1.952, 19.777, 10.334], [3.7, 5.661, 10.59], [0.643, 12.38, 10.576], [4.802, 19.091, 10.568], [6.253, 1.426, 11.033], [3.116, 8.119, 11.036], [-0.013, 14.81, 11.08], [1.854, 0.693, 11.245], [5.996, 7.389, 11.26], [2.897, 14.106, 11.234], [4.043, 3.054, 11.631], [0.921, 9.781, 11.662], [5.085, 16.546, 11.665], [0.708, 4.116, 11.772], [4.869, 10.799, 11.696], [1.76, 17.536, 11.764], [6.074, 3.163, 12.145], [2.962, 9.887, 12.11], [-0.147, 16.57, 12.168], [2.157, 2.556, 12.14], [6.294, 9.274, 12.184], [3.192, 15.957, 12.126], [5.156, 20.107, 12.297], [4.048, 6.697, 12.329], [1.045, 13.392, 12.319], [0.23, 6.193, 12.338], [4.532, 12.896, 12.408], [1.349, 19.609, 12.338], [5.649, 5.231, 12.831], [2.629, 11.971, 12.822], [-0.518, 18.709, 12.846], [2.17, 6.367, 12.982], [-0.782, 12.929, 13.046], [3.301, 19.77, 12.982], [0.293, 1.911, 13.131], [4.39, 8.619, 13.111], [1.368, 15.331, 13.104], [2.955, 1.112, 13.51], [-0.202, 7.776, 13.542], [4.079, 14.59, 13.425], [10.134, 11.708, 15.4], [5.38, 8.48, 15.377], [8.841, 15.582, 15.5], [6.693, 11.805, 15.196], [6.542, 18.656, 15.375], [5.18, 15.141, 15.428], [6.416, 22.558, 15.404], [2.805, 20.916, 15.098], [6.944, 27.561, 15.15], [2.987, 24.86, 15.299], [3.944, 10.636, 18.992], [7.704, 8.81, 18.905], [3.438, 14.561, 19.073], [7.286, 12.787, 18.898], [2.96, 18.524, 18.402], [6.796, 16.689, 19.104], [2.505, 22.646, 18.905], [6.318, 20.704, 18.997], [2.167, 26.762, 18.964], [5.928, 24.851, 18.769], [6.007, 10.206, 22.457], [2.578, 8.195, 22.457], [5.6, 14.227, 22.457], [2.17, 12.216, 22.457], [5.192, 18.248, 22.457], [1.763, 16.237, 22.457], [4.785, 22.269, 22.457], [1.355, 20.258, 22.457], [4.378, 26.29, 22.457], [0.948, 24.28, 22.457], [8.429, 10.206, 25.959], [5.0, 8.195, 25.959], [8.022, 14.227, 25.959], [4.592, 12.216, 25.959], [7.615, 18.248, 25.959], [4.185, 16.237, 25.959], [7.207, 22.269, 25.959], [3.778, 20.258, 25.959], [6.8, 26.29, 25.959], [3.37, 24.28, 25.959]]}, "work_of_adhesion_is_capped": "The calculated work to part is larger than the metal's own work of cohesion, so the work of adhesion is the latter. The work to part is the interface's, and a margin of under about 0.1 J/m² doesn't settle which would break first.", "notes_on_the_results": {"warnings": ["The first layer's atoms have moved sideways against one another by 1.3 Å in rms, so that layer has turned or rearranged under the rest of the film, and the results are for that structure. In PET-MAD this placing takes 0.82 J/m² to part, against a median of 0.81 for all 16.", "The ceramic's top, from which the height is taken, is at its highest O, and 0.21 Å above the bare face's. Of the atoms in its outer 1 Å, 2 of 12 O have risen by 0.18 to 0.21 Å. The rest have kept their heights within 0.1 Å.", "By PET-MAD's energies of known phases, these two would react, by 0.22 eV an atom. This is their contact before any new phase has grown."]}, "run_times": ["search of a film's placings with PET-MAD (148 atoms): 335 s on 16 vCPUs (AMD EPYC).", "r²SCAN+rVV10 relaxation of a slab, 5 runs (40 to 148 atoms): 104 to 3,139 s each on 16 vCPUs (Intel Xeon).", "r²SCAN+rVV10 levels of a slab (148 atoms): 216 s on 16 vCPUs (AMD EPYC)."]}